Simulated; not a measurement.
{"film": "amorphous In–Ga–Zn oxide (In:Ga:Zn = 2:1:3)", "defect": "one H in an oxygen vacancy", "method": "Plane-wave PAW DFT in VASP 6.6.1, with the potentials In_d, Ga_d_GW, Zn, O and H, at 450 eV, in a periodic amorphous cell of about 72 metal atoms, made self-consistent at the one k-point (¼, ¼, ¼). Each run begins with a rough one in PBEsol, which in a charged cell gives a BRMIX warning, as it starts from neutral atoms. Every run is a single point at a structure that r²SCAN relaxed in our DFT code, in a cell that a learned potential had quenched. A defect's structure is a minimum from a search about one site. It needn't be the lowest there, nor its charge the stable one. The cell has one defect for about 100 O, and a uniform background cancels any charge. Its O are matched to the perfect film's by the least movement, which also names any vacant site, and a distance from the defect is from the nearest of that site and its H. r²SCAN and LAK are meta-GGAs, and HSE06 is a screened hybrid. A shift is a core electron's binding energy, as XPS sees it, less its element's mean in the perfect cell. An initial-state shift has no hole, and is that of the depth of r²SCAN's 1s level, for the metals too. A shift with the hole comes from the cost in total energy of taking an electron from one atom's O 1s, In 3d, Ga 2p or Zn 2p shell and out of the cell, while the valence electrons relax, without spin, and the atoms and the other core electrons are held. That cost less the 1s level's depth is set against its mean over eight O, or two atoms of that metal, drawn at random from the perfect cell, and the difference is added to the initial-state shift. A defect's cell is aligned with the perfect one on the levels of the half of the atoms that lie furthest from the defect. The atoms described are any hydroxyl's O, the nearest metal to any H on metal and, where electrons are trapped, the nearby metal or pair of metals whose spheres gain most s electrons in r²SCAN. Beside an H, those must also match the metals that hold the electrons in our DFT code. If that leaves no O or no metal, the most changed one is added, which is that within 4 Å whose 1s level the defect moves most, up or down. In, Ga and Zn count as bonded to O within 2.65, 2.35 and 2.5 Å, and to H within 2.45, 2.2 and 2.25, and H to O within 1.3.", "film's_making": "The film is modelled by 7 cubic, periodic and stoichiometric cells of 162 atoms, with no surface and no hydrogen of their own. A learned potential cooled each from a melt, at 10 K/ps from 1,900 to 700 K, at no pressure. 3 more of this film's cells were dropped for beginning to crystallise. r²SCAN relaxed the cells to zero pressure, though a cube keeps a shear stress of about 1 GPa, and aged them: it put a vacancy (neutral, and +2) or a proton at each O, or a hydride beside each metal atom, relaxed, undid that and relaxed again, and kept any form that was over 0.04 eV lower with no O–O or metal–metal bond. A wider search can still find lower ones. A sputtered or ALD film isn't made so, and its structure may differ.", "known_errors": "An initial-state shift can have the wrong sign beside a defect: in our first 450 or so defects, r²SCAN's hole added 0.4 to 1.0 eV at a hydroxyl, and took 0.3 to 1.0 eV from a metal with trapped electrons, 0.2 ± 0.1 from a hydride's metal and 0.1 ± 0.2 from an O beside a vacancy. Beside a charged defect that was alone, with no free carriers, the shifts would be roughly 0.2 eV higher for each positive charge and lower for each negative one, which can be 100% of them, and that isn't added. The few drawn atoms leave the zero of the shifts with a hole unsure by about 0.04 eV, or 8% of a shift of 0.5 eV. In five defects' cells, a cutoff of 600 eV or four k-points moved r²SCAN's shifts by at most 0.01 eV, or 2% of their mean size. Between gases, such shifts were within about 5% of those of PySCF with all electrons, though each metal had only two or three gases. No larger cell was tried, and no second code has repeated a film.", "lab_check": "Against hydroxyls' measured O 1s shifts in eight crystalline hydroxides and oxyhydroxides, r²SCAN's were 14% (0.16 eV) off on average, mostly too small, which passes our bar of 25%. LAK's and HSE06's were 12% off. In amorphous InGaZnO₄, ZnGa₂O₄ and ZnAl₂O₄, seven separations of O 1s from a metal's line, less the same in that metal's own oxide, were 92% (0.23 eV) off in r²SCAN, which misses that bar, though the sources themselves scatter by 0.1 to 0.3 eV. The shifts of metal–metal bonds in GaSe and InSe had the right sign and were 33% too small, but are too few for a test. No shift at a vacancy or a hydride was checked.", "series": "XPS shifts: single H atoms in oxygen vacancies in amorphous In–Ga–Zn oxide (In:Ga:Zn = 2:1:3)", "cell": {"name": "cell 1, site 112", "atoms_with_no_defect": "In24 Ga12 Zn36 O90", "side_Å": 12.56, "film's_density_g/cm³": 6.06}, "charge": "−1", "hydrogen_is": "H on metal", "metals_about_the_vacant_site_in_the_perfect_film": "In2GaZn", "atoms_within_4_Å_of_the_defect_or_described_below,_by_their_numbers_in_this_cell,_xyz_in_Å": "the vacant site: -0.39 -0.82 0.27; H 161: 0.00 0.00 0.00; Zn 54: 1.61 -0.19 -0.10; In 9: -1.56 0.21 -1.30; In 3: -1.17 -2.75 0.52; Ga 34: -1.67 -0.61 1.98; O 133: -0.82 2.15 -1.28; O 95: -0.33 0.30 2.82; O 100: 1.81 -1.84 -1.18; O 157: -0.20 -0.44 -2.84; O 150: -2.62 0.84 1.25; Zn 36: 1.08 2.17 -1.75; O 148: 2.75 0.31 1.33; O 98: -1.56 -2.99 -1.57; O 144: 2.38 0.77 -1.86; Ga 30: 1.60 -0.73 -2.67; Zn 44: 1.59 -0.12 2.83; O 80: 0.52 -3.91 0.91; O 103: -3.30 -0.89 -1.26; Zn 45: -1.80 2.42 2.00; O 152: 0.02 3.17 2.05; O 155: 1.92 3.30 -0.24; Zn 69: 3.10 2.20 0.89", "about_this_form": ["A wider search in r²SCAN has since found a lower form at this site and charge.", "Its H is bonded as at charge +1, and metals nearby trap the two further electrons. Except in Ga-rich films with no In, such forms nearly always lie over their site's form at +1 in HSE06, even with the Fermi level at the conduction edge.", "The film doesn't go back once this defect is undone, so its changes include a lasting rearrangement."], "atoms": [{"line": "O 1s of atom 144", "is": "the most changed O within 4 Å", "neighbours_(and_how_many_O_each_metal_has)": "Ga at 1.87 Å (4 O), Zn at 1.91 Å (5 O), Zn at 2.15 Å (3 O), In at 2.37 Å (5 O)", "from_the_defect_Å": 3.12, "in_the_perfect_film": "Ga at 1.85 Å (4 O), Zn at 1.87 Å (4 O), In at 2.21 Å (5 O)", "moved_from_there_Å": 0.29, "initial-state_shift_in_r²SCAN_eV": 0.22, "of_which_the_change_from_the_perfect_film_eV": 0.49, "shift_with_the_hole_eV": {"r²SCAN": 0.27, "LAK": 0.3, "HSE06": 0.28}}, {"line": "Zn 2p of atom 54", "is": "the nearest metal to an H on metal", "neighbours": "O at 1.90, 1.98 and 2.15 Å; H at 1.62 Å; nearest metal Ga at 2.63 Å", "from_the_defect_Å": 1.62, "in_the_perfect_film": "O at 1.87, 1.91 and 1.93 Å; nearest metal Ga at 2.80 Å", "moved_from_there_Å": 0.53, "initial-state_shift_in_r²SCAN_eV": 0.95, "of_which_the_change_from_the_perfect_film_eV": 0.01, "shift_with_the_hole_eV": {"r²SCAN": 0.6, "LAK": 0.61, "HSE06": 0.62}}, {"line": "In 3d of atom 3", "is": "a metal with a share of the trapped electrons", "neighbours": "O at 2.09, 2.14, 2.26 and 2.62 Å; nearest metal Ga at 2.63 Å", "from_the_defect_Å": 2.09, "in_the_perfect_film": "O at 2.12, 2.13, 2.19, 2.20, 2.27 and 2.35 Å; nearest metal Ga at 3.08 Å", "moved_from_there_Å": 0.72, "s_electrons_gained_in_r²SCAN": 0.16, "initial-state_shift_in_r²SCAN_eV": 0.48, "of_which_the_change_from_the_perfect_film_eV": 0.28, "shift_with_the_hole_eV": {"r²SCAN": 0.09, "LAK": 0.08, "HSE06": 0.09}}, {"line": "Ga 2p of atom 34", "is": "a metal with a share of the trapped electrons", "neighbours": "O at 1.83, 1.89 and 1.95 Å; nearest metal In at 2.63 Å", "from_the_defect_Å": 2.14, "in_the_perfect_film": "O at 1.82, 1.89, 1.89, 2.03 and 2.10 Å; nearest metal Zn at 2.88 Å", "moved_from_there_Å": 0.22, "s_electrons_gained_in_r²SCAN": 0.11, "initial-state_shift_in_r²SCAN_eV": 0.19, "of_which_the_change_from_the_perfect_film_eV": 0.35, "shift_with_the_hole_eV": {"r²SCAN": -0.23, "LAK": -0.29, "HSE06": -0.24}}], "other_atoms_within_4_Å": {"columns": "the atom (and its neighbours), its distance from the defect in Å, its initial-state shift in r²SCAN, and the change in that from the perfect film, in eV", "rows": ["In 9 (4 O and 1 H, was 5 O) 2.05 0.38 0.07", "O 133 (InGaZn, was In2GaZn) 2.63 -0.37 -0.34", "O 95 (InGaZn) 2.79 0.09 0.18", "O 100 (InGaZn) 2.82 0.10 -0.06", "O 157 (In2Ga) 2.88 -0.21 0.16", "O 150 (GaZn2) 2.95 0.10 -0.08", "Zn 36 (5 O, was 4 O) 2.99 0.14 -0.09", "O 148 (InZn3) 3.07 0.51 0.02", "O 98 (In2Ga) 3.08 -0.07 -0.12", "Ga 30 (4 O) 3.20 0.13 0.26", "Zn 44 (4 O) 3.25 0.35 0.24", "O 80 (InGa2, was In2Ga2) 3.28 -0.43 -0.21", "O 103 (InGaZn) 3.29 -0.20 0.03", "Zn 45 (4 O) 3.62 -0.14 -0.15", "O 152 (InGaZn) 3.78 -0.20 0.01", "O 155 (InGaZn2) 3.83 0.07 -0.33", "Zn 69 (4 O) 3.90 0.38 -0.01"]}, "initial-state_shifts_in_r²SCAN_of_the_cell's_89_O": {"mean_change_from_the_perfect_film_of_the_12_within_4_Å_eV": -0.02, "greatest_eV": {"here": 0.75, "at_the_same_sites_in_the_perfect_film": 0.59}, "number_over_+0.8_eV": {"here": 0, "at_the_same_sites_in_the_perfect_film": 0}}, "rough_addition_to_the_shifts_beside_the_defect_if_it_were_alone,_with_no_background_or_free_carriers,_as_a_point_charge_in_the_film's_calculated_static_permittivity_eV": -0.19, "mean_seconds_for_one_hole_on_16_vCPUs,_with_the_last_two_starting_from_r²SCAN's_orbitals": {"the start in PBEsol": 256, "r²SCAN": 446, "LAK": 526, "HSE06": 2931}, "run_times": ["r²SCAN ground state, with core levels and field gradients, in VASP, 2 runs (162 atoms): 679 to 709 s each on 16 vCPUs (AMD EPYC).", "single points with a core hole in r²SCAN, then LAK, then HSE06, in VASP, 4 runs (162 atoms): 3,481 to 5,348 s each on 16 vCPUs (AMD EPYC, Intel Xeon).", "LAK ground state, with core levels and field gradients, in VASP (162 atoms): 711 s on 16 vCPUs (AMD EPYC).", "HSE06 ground state, with core levels and field gradients, in VASP (162 atoms): 3,166 s on 16 vCPUs (AMD EPYC)."]}